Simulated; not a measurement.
{"formula": "MnGeN2", "space_group": "Pna2_1", "property": "dielectric response", "method": {"name": "r²SCAN finite displacements for the vibrations and the Born charges, by forces and Berry phases, and HSE06 perturbation theory for the electronic permittivity, at 0 K, in its magnetic order", "program": "dft", "known_error": "In our tests of this method on magnetic insulators in which HSE06 gave a value, most of them with a U, the electronic permittivity was typically 5% from the measured one (12 crystals, whose mean errors reached 10%), and the static one typically 7% (15, many measured at room temperature, whose mean errors reached 21%)."}, "notes": ["The indices and the reflectance, at normal incidence, hold well below the gap and above the vibrations, and the polarisability is by Clausius and Mossotti's relation. A single permittivity is a mean over directions, and the single index and the reflectance follow from the mean electronic permittivity. The principal indices are listed lowest first, and the birefringence is their spread.", "Tensors have x along a and y in the plane of a and b, and a Born tensor is that of the atom at its site's listed position, with a row for each direction of the field. An element's sites are numbered in the structure's order.", "The listed frequencies are harmonic, at Γ and transverse, with each degenerate set given once. Stability away from Γ wasn't calculated.", "The static permittivity is for a cell that keeps its shape, so it leaves out any part from a piezoelectric strain.", "The remaining notes are on the crystal's structure and ground state.", "A real form can lie above another if it is made at high pressure or temperature. DFT can also misrank two forms, as r²SCAN puts rutile above anatase, and hcp Co above bcc.", "r²SCAN can choose the wrong magnetic order, or give one to a crystal that really has none."], "caution": "Some of these results are doubtful; see the notes after them.", "values": {"static_permittivity": 10.1, "electronic_permittivity": 5.56, "ionic_permittivity": 4.5, "refractive_index": 2.36, "principal_refractive_indices": [2.341, 2.361, 2.372], "birefringence": 0.03, "reflectance_below_the_gap": 0.164, "electronic_polarisability_Å3_per_formula_unit": 6.82, "static_permittivity_tensor": [[9.89, 0, 0], [0, 9.59, 0], [0, 0, 10.7]], "electronic_permittivity_tensor": [[5.58, 0, 0], [0, 5.48, 0], [0, 0, 5.62]], "born_charges_e": [{"site": "Mn", "mean": 1.91, "tensor": [[1.73, 0.14, -0.03], [-0.07, 1.93, 0.1], [-0.13, -0.13, 2.07]]}, {"site": "Ge", "mean": 3.31, "tensor": [[3.31, -0.2, 0.05], [0.11, 3.29, -0.16], [0.08, 0.13, 3.32]]}, {"site": "N1", "mean": -2.6, "tensor": [[-2.28, -0.12, 0.05], [-0.21, -2.61, 0.24], [0.02, 0.27, -2.92]]}, {"site": "N2", "mean": -2.61, "tensor": [[-2.76, 0.25, -0.06], [0.27, -2.6, -0.1], [-0.06, -0.06, -2.47]]}], "infrared_active_frequencies_cm-1": [128, 131, 149, 151, 163, 185, 186, 207, 223, 233, 261, 299, 299, 315, 329, 441, 444, 447, 468, 470, 487, 561, 565, 580, 588, 623, 638, 708, 714, 724, 741, 761, 770], "permittivity_that_each_adds": [0.01, 0.01, 0.0, 0.0, 0.0, 0.0, 0.01, 0.01, 0.08, 0.03, 0.03, 0.08, 0.05, 0.01, 0.0, 0.38, 0.23, 0.52, 0.53, 0.26, 0.14, 0.64, 0.22, 0.0, 0.71, 0.01, 0.0, 0.0, 0.23, 0.13, 0.15, 0.0, 0.02], "other_optical_frequencies_cm-1": [122, 154, 175, 192, 264, 317, 425, 503, 546, 626, 733, 761], "highest_polar_longitudinal_frequency_cm-1": 801}, "structure": {"cell": {"a": 5.451, "b": 6.61, "c": 5.256}, "sites": [["Mn", "4a", 0.0781, 0.125, 0], ["Ge", "4a", 0.0722, 0.625, 0.0008], ["N", "4a", 0.0625, 0.6048, 0.355], ["N", "4a", 0.1018, 0.1459, 0.3978]], "relaxed_in": "r²SCAN", "starting_structure": "a calculated one from the Materials Project"}, "ground_state": {"method": "r²SCAN", "program": "dft", "energy_above_hull_meV_per_atom": 7, "magnetic_order": "antiferromagnetic"}, "notes_on_the_results": {"notes": ["Perturbation theory here doesn't take r²SCAN with spin, so the electronic permittivity is HSE06's, on the same structure. The field's k-mesh was a little too coarse. So HSE06's response is corrected by half of the change that PBEsol+U shows from that mesh to a converged one, since HSE06's electronic permittivity changed by about that share in our tests. Uncorrected, the mean electronic permittivity is 5.48.", "Of the 4.50 that the ions add to the mean permittivity, 0.71 comes from the vibration at 588 cm⁻¹ (kinetic energy 85% N and 14% Ge), 0.64 from that at 561 cm⁻¹ (83% N and 15% Ge) and 0.53 from that at 468 cm⁻¹ (89% N). The lowest vibration that adds 0.1 or more is at 441 cm⁻¹ (87% N and 11% Mn), and adds 0.38. The polar vibrations' mean frequency, weighted by what each adds and taken over inverse squares, is 473 cm⁻¹. That leaves out those under 223 cm⁻¹, which together add only 0.06.", "The lowest optical vibration's kinetic energy is 58% Mn, 28% Ge and 14% N, and the highest one's 95% N.", "For comparison, the crystal was relaxed again and calculated wholly in PBEsol, with a U of 3.9 eV on Mn. Its volume there is 1.9% larger. That gives a mean electronic permittivity of 6.21 and a static one of 10.8, with the lowest vibration at 125 cm⁻¹. That relaxation, and any run in PBEsol with phonons or Berry phases, count in this record's times, but not in its values.", "The remaining notes are on the crystal's structure and ground state.", "The crystal lies 7 meV per atom above another structure of this formula, one from our own calculations in space group I-42d.", "Without a U, the gap in r²SCAN of a compound with moments on an open d shell can be several times too narrow."]}, "run_times": {"this_property": ["r²SCAN finite-difference Γ-point phonons with their ground state (16 atoms, 72 k-points, spin-polarised): 11 min on 16 vCPUs (AMD EPYC).", "r²SCAN single point with Berry-phase polarisation, 25 runs (16 atoms, 180 k-points, spin-polarised): 87 s to 2.5 min each on 16 vCPUs (AMD EPYC), summing to 43 min.", "HSE06 single point (16 atoms, 24 k-points, spin-polarised): 39 s on 16 vCPUs (AMD EPYC).", "HSE06 DFPT permittivity and Born charges with their ground state (16 atoms, 24 k-points, spin-polarised): 30 min on 16 vCPUs (AMD EPYC).", "PBEsol+U single point (16 atoms, 54 k-points, spin-polarised): 19 s on 4 vCPUs (AMD EPYC).", "PBEsol+U single point, 2 runs (16 atoms, 200 k-points, spin-polarised): 18 to 19 s each on 16 vCPUs (AMD EPYC).", "PBEsol+U single point with band energies, 4 runs (16 atoms, 200 k-points, spin-polarised): from 20 s to 28 s (both of those: bands at 10 k-points) on 16 vCPUs (AMD EPYC), summing to 1.7 min.", "PBEsol+U DFPT permittivity and Born charges with their ground state (16 atoms, 24 k-points, spin-polarised): 66 s on 16 vCPUs (AMD EPYC).", "PBEsol+U DFPT permittivity and Born charges with their ground state (16 atoms, 72 k-points, 576-point k-mesh for the field's response in a reduced basis, spin-polarised): 5.2 min on 32 vCPUs (AMD EPYC).", "PBEsol+U relaxation (16 atoms, 54 k-points, spin-polarised, 5 steps): 14 s on 16 vCPUs (AMD EPYC).", "PBEsol+U DFPT Γ-point phonons, permittivity and Born charges with their ground state (16 atoms, 72 k-points, spin-polarised): 19 min on 16 vCPUs (AMD EPYC).", "Together these used 32 vCPU-hours."]}}